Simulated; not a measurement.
{"formula": "Sr2Cu3O4I2", "space_group": "I4/mmm", "property": "refractive index and optical absorption", "method": {"name": "r²SCAN by independent particles, moved to HSE06's gap, without excitons, local fields, phonons or spin–orbit coupling", "program": "dft", "known_error": "We have no test on magnets, and in our tests on 54 other crystals with direct gaps over 1.2 eV, it missed the refractive index measured below the gap by 3% on average."}, "notes": ["Spin–orbit coupling, which is left out, may change the gap and this spectrum.", "The onsets share the error of HSE06's gap. In our tests on nine magnetic oxides of copper, HSE06's gap was always wider than the measured one, by 1.4 eV on average.", "Coordinates of k are in the reciprocal axes of the conventional cell.", "The remaining notes are on the crystal's structure and ground state.", "r²SCAN can choose the wrong magnetic order, or give one to a crystal that really has none."], "caution": "Some of these results are doubtful; see the notes after them.", "values": {"refractive_index_at_long_wavelengths": 2.12, "electronic_permittivity": 4.5, "refractive_index_at_589_nm": 2.31, "refractive_index_at_589_nm_by_polarisation": {"across c": 2.47, "along c": 1.93}, "birefringence_at_long_wavelengths": 0.345, "birefringence_at_589_nm": 0.558, "abbe_number": null, "onset_of_direct_absorption_at_1_per_μm_eV": 2.69, "onset_above_band_gap_eV": 0.38, "onset_of_direct_absorption_at_10_per_μm_eV": 2.72, "direct_absorption_at_589_nm_per_μm": 0, "efficiency_of_an_ideal_solar_cell_0.5_μm_thick_by_direct_absorption_percent": 7.7}, "structure": {"cell": {"a": 5.526, "c": 14.492}, "sites": [["Sr", "4e", 0, 0, 0.381], ["Cu", "2a", 0, 0, 0], ["Cu", "4c", 0, 0.5, 0], ["O", "8h", 0.2498, 0.2498, 0], ["I", "4d", 0, 0.5, 0.25]], "relaxed_in": "r²SCAN", "starting_structure": "a guess, made by putting other elements into a known structure and scaling its cell"}, "ground_state": {"method": "r²SCAN", "program": "dft", "energy_above_hull_meV_per_atom": 18, "magnetic_order": "ferrimagnetic", "kind_of_order_is_decided_in_this_method": false}, "notes_on_the_results": {"notes": ["Every transition is moved up by 1.63 eV, which makes the least direct gap 2.53 eV, as in HSE06. The band gap in HSE06 is 2.30 eV, and without phonons nothing is absorbed between the two.", "The transition across r²SCAN's least direct gap, at the zone-boundary point k = (0.5, 0.5, 0.5), is forbidden or nearly so: its Kane energy 2|p|²/m is under 0.01 eV. No transition at that point up to 3.0 eV higher has a mean Kane energy of 1 eV.", "Some polarisation reaches 1 per μm at 2.68 eV, and at 2.99 eV all of them do, a spread of 0.31 eV. By axis, it is first reached at 2.68 eV across c and 2.99 eV along c.", "Up to 10 eV, the mean ε₂, smoothed by 0.1 eV, has peaks of 7.5 at 3.2 eV and 6.6 at 8.9 eV.", "The mean index rises by 0.2818 from 656 to 486 nm, for an Abbe number of 4.6, which doesn't count, since the crystal absorbs at or near those wavelengths.", "Sunlight (AM1.5G) offers 8.9 mA/cm² above the band gap of 2.30 eV, of which a film 500 nm thick on a mirror, with no reflection at its front, absorbs 4.2 by direct transitions. With only the radiative loss of a perfect absorber with that gap, a film's efficiency would be 7.7%. That is as uncertain as the absorption near the edge.", "The shift exceeds the gap that it corrects, so the strength of the absorption near the edge is uncertain. Where that absorption is strong, the index is uncertain too, even at long wavelengths. In a magnet one shift for all transitions is crude, and those within an ion's own shell, which colour many such crystals, are missing. If p, d or f levels of I form a band edge, spin–orbit coupling mixes them, which can brighten a weak or forbidden transition, though not one that parity forbids, and can shrink the spread between polarisations.", "The order of its spins splits polarisations that the given structure makes alike, so the spread of the onsets is unsure, and the birefringence may owe something to that order.", "The remaining notes are on the crystal's structure and ground state.", "The magnetic order is undecided, since the lowest states are too close to rank with confidence.", "Without a U, the gap in r²SCAN of a compound with moments on an open d shell can be several times too narrow."]}, "run_times": {"this_property": ["HSE06 single point with band energies (11 atoms, 32 k-points, bands at 3 k-points, spin-polarised): 25 s on 16 vCPUs (Intel Xeon).", "r²SCAN single point with independent-particle optics (11 atoms, 392 k-points, 196-point k-mesh for the optics, 121 bands, k·p interpolation between the k-points, spin-polarised): 75 s on 16 vCPUs (Intel Xeon).", "r²SCAN single point with independent-particle optics (11 atoms, 392 k-points, 1 k-point for the optics, 26 empty bands, spin-polarised): 71 s on 16 vCPUs (Intel Xeon).", "Together these used 46 vCPU-minutes."]}}